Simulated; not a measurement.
{"formula": "SrIrSbO6", "space_group": "P-31c", "property": "lattice thermal conductivity", "of": {"temperature_K": 300}, "method": {"name": "harmonic phonons by finite displacements in r²SCAN", "program": "Our DFT code for the forces and phonopy 4.13 for the interpolation, with our own scripts for the force constants and sums", "known_error": "In our tests of r²SCAN, 11 of 136 crystals with a measured structure had an imaginary mode, and in 7 crystals whose lowest mode was at 20i to 73i cm⁻¹, VASP's lay within 9 cm⁻¹ of it."}, "notes": ["The values leave out spin–orbit coupling.", "The remaining notes are on the crystal's structure and ground state.", "With spin–orbit coupling a gap in r²SCAN is usually too narrow, so it needn't be nearer the real one than the gap without.", "The magnetic orders were compared without spin–orbit coupling, which is strong on Ir, and can change which is lowest.", "r²SCAN can choose the wrong magnetic order, or give one to a crystal that really has none."], "caution": "Some of these results are doubtful; see the notes after them.", "values": {"conductivity_W_per_m_K": null}, "structure": {"cell": {"a": 5.274, "c": 10.719}, "sites": [["Sr", "2b", 0, 0, 0], ["Ir", "2c", "1/3", "2/3", 0.25], ["Sb", "2d", "2/3", "1/3", 0.25], ["O", "12i", 0.0047, 0.3797, 0.148]], "relaxed_in": "r²SCAN", "starting_structure": "a calculated one from the Alexandria database"}, "ground_state": {"method": "r²SCAN", "program": "our DFT code", "energy_above_hull_meV_per_atom": 34, "magnetic_order": "antiferromagnetic", "kind_of_order_is_decided_in_this_method": false}, "notes_on_the_results": {"notes": ["No conductivity was calculated, since the Boltzmann equation needs every phonon to be real.", "There are imaginary modes at 2 of the 4 wavevectors that were calculated. The lowest calculated mode is 82i cm⁻¹ at M. It has 44% of its kinetic energy on O, 30% on Sb and 23% on Ir. O moves furthest. So the crystal would distort at 0 K, unless zero-point motion prevents it. Heat can make such a structure stable, which harmonic phonons can't show.", "The remaining notes are on the crystal's structure and ground state.", "The magnetic order is undecided, since the lowest states are too close to rank with confidence.", "Without a U, the gap in r²SCAN of a compound with moments on an open d shell can be several times too narrow.", "By the formula's charges, its Ir has four 5d electrons, and in an octahedron spin–orbit coupling usually leaves such an ion with no moment (J = 0). So the real crystal may well have no moments on Ir, and no order of them. In our tests K₂OsBr₆ and Ba₂YIrO₆ kept their moments even with the coupling, though both are really non-magnetic (Warzanowski et al., doi:10.1103/PhysRevB.108.125120, 2023; and Hammerath et al., arXiv:1707.06027, 2017)."]}, "run_times": {"this_property": ["Our DFT code, r²SCAN single point, 48 runs (spin-polarised): from 23 s (18 atoms, 256 k-points) to 2.9 min (36 atoms, 128 k-points) on 16 vCPUs (AMD EPYC), summing to 87 min.", "Our DFT code, PBEsol+U single point, 14 runs (18 atoms, spin-polarised): from 11 s (32 k-points, light settings) to 48 s (192 k-points) on 4 vCPUs (AMD EPYC), summing to 6.6 min.", "Our DFT code, PBEsol+U search for the lowest filling of the orbitals, 2 runs (18 atoms, 12 k-points, spin-polarised, light settings): 8 to 17 s each on 4 vCPUs (AMD EPYC).", "Our DFT code, PBEsol+U relaxation (18 atoms, 75 k-points, spin-polarised, 5 steps): 16 s on 16 vCPUs (AMD EPYC).", "Our DFT code, PBEsol+U single point with band energies, 3 runs (18 atoms, 196 k-points, spin-polarised): from 19 s (bands at 31 k-points) to 25 s (bands at 71 k-points) on 16 vCPUs (AMD EPYC), summing to 63 s.", "Our DFT code, PBEsol+U DFPT permittivity and Born charges with their ground state (18 atoms, 196 k-points, further k-points of its own for the field's response, spin-polarised): 2.0 min on 16 vCPUs (AMD EPYC).", "phonopy, phonon spectrum and thermal properties from given force constants (18 atoms): 6 s on 4 vCPUs (AMD EPYC).", "phonopy, phonon density of states from given force constants (18 atoms): 3 s on 4 vCPUs (AMD EPYC).", "Together these used 25 vCPU-hours."]}}